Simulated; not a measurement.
{"formula": "FeSb2", "space_group": "Pnnm", "property": "surface energy and work function", "of": {"face": "(1 0 1)", "termination": "Sb, with Fe at 0.57 Å beneath it as cut"}, "method": {"name": "r²SCAN on a slab", "program": "dft"}, "notes": ["The cut breaks 9.2 Fe–Sb (2.58 to 2.62 Å) bonds per nm², for the two new faces together.", "The slab is bare and stoichiometric. A learned potential (PET-OMat) chose its cut and starting positions, from which r²SCAN relaxed it.", "The values leave out spin–orbit coupling.", "The remaining notes are on the crystal's structure and ground state.", "r²SCAN puts the magnetic metals Cr, Fe and Co too low in energy beside many of their compounds, so one that has been made can seem unstable, most of all where that element is among its competing phases.", "r²SCAN can give a metal moments that are too large, or that the real one lacks, and can choose the wrong order."], "caution": "Some of these results are doubtful; see the notes after them.", "values": {"surface_energy_J_per_m2": null, "work_function_eV": null}, "structure": {"cell": {"a": 5.68, "b": 6.536, "c": 3.415}, "sites": [["Fe", "2a", 0, 0, 0], ["Sb", "4g", 0.1966, 0.3583, 0]], "relaxed_in": "r²SCAN", "starting_structure": "a measured one from the Crystallography Open Database", "slab": {"atoms": 24, "thickness_A": 11.7, "surface_cell": {"a": 6.54, "b": 6.63, "gamma": 90.3}}}, "ground_state": {"method": "r²SCAN", "program": "dft", "energy_above_hull_meV_per_atom": 74, "magnetic_order": "ferrimagnetic"}, "notes_on_the_results": {"notes": ["The slab, or the cell that it's set against, may not have kept the crystal's state of spins and orbitals. So its figures are unreliable, and none is given as a value.", "The remaining notes are on the crystal's structure and ground state.", "Its cell's c ends 7% longer than in the measured structure from which it began, which is beyond the usual error.", "In its magnetic order, a distortion strains the crystal by up to 0.4% and shifts atoms by up to 0.04 Å, which is averaged out in the structure that is given."], "on_the_method": {"known_error": "None applies, since it gives no value."}}, "run_times": {"this_property": ["The learned potential PET-OMat, first guess at the structure, which DFT may not use (6 atoms): 8 s on 4 vCPUs (AMD EPYC).", "The learned potential PET-OMat, screening and relaxations of candidate slabs, 3 runs (at most 96 atoms): from 25 s (1 face) to 4.0 min (13 faces) on 16 vCPUs (AMD EPYC), summing to 5.1 min.", "r²SCAN relaxation in a fixed cell, 3 runs (spin-polarised, cell with vacuum): from 77 s (12 atoms, 77 k-points, 6 steps) to 4.5 min (24 atoms, 36 k-points, 9 steps) on 16 vCPUs (AMD EPYC), summing to 7.5 min.", "r²SCAN single point, 6 runs (spin-polarised): from 30 s (6 atoms, 1,600 k-points) to 2.1 min (12 atoms, 160 k-points, cell with vacuum) on 16 vCPUs (AMD EPYC), summing to 7.0 min.", "Together these used 5.2 vCPU-hours.", "These runs were for 3 cuts of its faces together."]}}